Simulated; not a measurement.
{"formula": "Hf2GeSi", "space_group": "Amm2", "property": "orbital make-up of the electronic states", "method": {"name": "r²SCAN, with Löwdin's projections of the states", "program": "our DFT code", "known_error": "In our tests on 61 crystals, our DFT code and VASP agreed within 0.05 eV on a centre and 1 point on a share nine times in ten, but another choice of orbitals often changes a share by 10 to 60% of itself, and typically moves a centre by 0.1 eV, or by 0.3 for an early metal's d and 0.7 for a metal's p."}, "notes": ["Our DFT code projects the states on free atoms' orbitals, made orthogonal by Löwdin's method, and our own script averages over energy, so counts and shares are approximate.", "A shell's centre is the mean energy of the middle 80% of its filled states, over all its element's atoms, and its marks are the means around their 10% and 90% points. Its count includes its share of the bonds, so a formally empty shell has one too.", "Energies are from the Fermi level, and states are counted down to −17 eV. A shell may have gaps between its marks, so its centre is a mean and needn't be a level. Weight in a distant band can pull a mark far out, and the centre too.", "Densities of states are of both spins, and are converged to about 5%, except beside narrow peaks and in dips. Those at the Fermi level are averaged over about 0.1 eV, so beside a steep edge they take in its tail.", "The rest of the states lies in shells that aren't named, such as most elements' outer s, or in no orbital, as between the atoms. Most metals' empty p shells aren't projected on, so their neighbours' counts and shares take in part of that weight.", "These states are calculated without spin–orbit coupling, which would split Hf 5d."], "values": {"filled_shells": {"Hf 5d": {"electrons_per_atom": 3.3, "centre_eV": -2.88, "lower_mark_eV": -7.6, "upper_mark_eV": -0.7}, "Ge 4s": {"electrons_per_atom": 1.2, "centre_eV": -10.23, "lower_mark_eV": -12.4, "upper_mark_eV": -6.0}, "Ge 4p": {"electrons_per_atom": 2.9, "centre_eV": -4.4, "lower_mark_eV": -8.2, "upper_mark_eV": -2.1}, "Si 3p": {"electrons_per_atom": 2.8, "centre_eV": -4.24, "lower_mark_eV": -8.3, "upper_mark_eV": -2.1}}, "states_at_the_fermi_level_per_eV_per_atom": 0.22, "mean_states_per_eV_per_atom_in_ranges_from_the_fermi_level": {"−1.5 to 0 eV": 0.33, "−0.3 to 0 eV": 0.19, "0 to 0.3 eV": 0.31, "0 to 1.5 eV": 0.46}, "shares_at_the_fermi_level_percent": {"Hf 5d": 76, "Si 3p": 9, "Ge 4p": 7, "Ge 4s": 1, "the rest": 7}, "states_at_the_fermi_level_per_eV_per_atom_of_its_element": {"Hf 5d": 0.33, "Ge 4s": 0.01, "Ge 4p": 0.06, "Si 3p": 0.078}}, "structure": {"cell": {"a": 3.775, "b": 3.73, "c": 9.91}, "sites": [["Hf", "2a", 0, 0, 0], ["Hf", "2b", 0.5, 0, 0.2906], ["Ge", "2a", 0, 0, 0.7267], ["Si", "2b", 0.5, 0, 0.5596]], "relaxed_in": "r²SCAN", "starting_structure": "a calculated one from the Alexandria database"}, "ground_state": {"method": "r²SCAN", "program": "our DFT code", "energy_above_hull_meV_per_atom": 27, "magnetic_order": "none"}, "notes_on_the_results": {"notes": ["Within 1.5 eV of the Fermi level the density of states, per eV and atom and averaged over about 0.1 eV, is highest (0.57) at the upper end of that range. Within 1.5 eV of the Fermi level it is lowest (0.19) at −0.15 eV.", "The remaining notes are on the crystal's structure and ground state.", "The crystal lies 27 meV per atom above another structure of this formula, one built by analogy with a form of Ce₂GeSi, in space group P2_1/m."]}, "run_times": {"this_property": ["Our DFT code, r²SCAN single point with density of states (4 atoms, 10×10×10 k-mesh, 6,137-point k-mesh for the density of states): 20 s on 16 vCPUs (AMD EPYC)."]}}